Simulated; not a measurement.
{"formula": "MnCoAl2", "space_group": "I4/mmm", "property": "magnetic moments under pressure", "method": {"name": "r²SCAN, from cells of slightly less and more volume with the shape and atoms relaxed, at 0 K", "program": "dft", "known_error": "In our tests of r²SCAN on three strongly magnetic metals, the net moment's fall with pressure was within 12% of the measured one in two of them, but three times too small in YFe₂, and in 29 crystals whose d ln m/d ln V was 1 or more, another meta-GGA found no magnetic order in half, and typically differed by a factor of two in the rest."}, "notes": ["The remaining notes are on the crystal's structure and ground state.", "r²SCAN puts the magnetic metals Cr, Fe and Co too low in energy beside many of their compounds, so one that has been made can seem unstable, most of all where that element is among its competing phases.", "r²SCAN can give a metal moments that are too large, or that the real one lacks, and can choose the wrong order."], "caution": "The crystal's structure or ground state is in some doubt; see the notes after the results.", "values": {"log_moment_slope_with_log_volume": 1.17, "hydrostatic_bulk_modulus_GPa": 138}, "structure": {"cell": {"a": 3.939, "c": 6.465}, "sites": [["Mn", "2a", 0, 0, 0], ["Co", "2b", 0, 0, 0.5], ["Al", "4d", 0, 0.5, 0.25]], "relaxed_in": "r²SCAN", "starting_structure": "a calculated one from the Alexandria database"}, "ground_state": {"method": "r²SCAN", "program": "dft", "energy_above_hull_meV_per_atom": 80, "magnetic_order": "antiferromagnetic", "kind_of_order_is_decided_in_this_method": false}, "notes_on_the_results": {"notes": ["With 2% less and more volume (steps of 0.02 in ln V), and the shape and atoms relaxed, in the same magnetic order, the pressure changes by +2.85 and −2.65 GPa, which is a bulk modulus of 138 GPa. Each 1% of volume changes a by 0.23% and c by 0.53%.", "The integral of the spin density's size, which is 1.00 μB per atom, changes by −2.44% when squeezed and by +2.24% when stretched, so d ln m/d ln V is 1.17.", "The remaining notes are on the crystal's structure and ground state.", "The crystal's relaxation began in space group Fm-3m with 4 atoms in the primitive cell, and didn't keep that symmetry.", "Another structure of this formula, one from the Materials Project in space group P4/mmm, lies 59 meV per atom below the crystal.", "The magnetic order is undecided, since the lowest states are too close to rank with confidence.", "Against the structure on which the magnetic orders were first compared, the lowest one's relaxation strains the crystal by up to 9.2%."]}, "run_times": {"this_property": ["r²SCAN relaxation in a fixed cell, 5 runs (8 atoms, 968 k-points, spin-polarised, 1 step): 4 to 14 s each on 16 vCPUs, summing to 42 s."]}}